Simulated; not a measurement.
{"formula": "Ba2RhO4", "space_group": "I4/mmm", "property": "plasma frequency and Fermi velocity", "method": {"name": "r²SCAN", "program": "The DFT code and BoltzTraP2 26.3.1", "known_error": "In our tests on 28 metals, its plasma frequencies missed the measured ones by 13% in the median and were mostly too high, most of all in the magnets Fe and FeSn, at 1.7 and 2.6 times the measured."}, "notes": ["BoltzTraP2 interpolated the bands from 525 irreducible k-points. The sums over the Fermi surface are at 300 K, without spin–orbit coupling. The plasma frequency is Drude's, unscreened. All electrons are taken to have one mean free path λ, which isn't calculated. Correlations that make electrons heavier are left out.", "These are the figures of the magnetic order that is given, and can change much with that order.", "The remaining notes are on the crystal's structure and ground state.", "Without a U, r²SCAN can turn an insulating oxide or halide with moments into a metal.", "r²SCAN can give a metal moments that are too large, or that the real one lacks, and can choose the wrong order."], "caution": "The crystal's structure or ground state is in some doubt; see the notes after the results.", "structure": {"cell": {"a": 4.005, "c": 13.319}, "sites": [["Ba", "4e", 0, 0, 0.3556], ["Rh", "2a", 0, 0, 0], ["O", "4c", 0, 0.5, 0], ["O", "4e", 0, 0, 0.1538]], "relaxed_in": "r²SCAN", "starting_structure": "a calculated one, made by putting other elements into a structure from the Materials Project or the Crystallography Open Database and relaxing it with the learned potential PET-OMat"}, "values": {"plasma_frequency_eV": 2.6, "rms_fermi_velocity_1e5_m_per_s": 3.14, "resistivity_times_mean_free_path_1e-16_ohm_m2": 25.6, "lowest_plasma_frequency_eV": 0.27, "highest_plasma_frequency_eV": 3.18, "resistivity_times_mean_free_path_along_best_axis_1e-16_ohm_m2": 17.2, "resistivity_times_mean_free_path_along_worst_axis_1e-16_ohm_m2": null, "spin_polarisation_of_current_percent": -51}, "ground_state": {"method": "r²SCAN", "program": "dft", "energy_above_hull_meV_per_atom": 10, "magnetic_order": "ferromagnetic", "kind_of_order_is_decided_in_this_method": false}, "notes_on_the_results": {"notes": ["The plasma frequency is 3.18 eV in the ab plane and 0.27 along c, with a root mean square of 2.60.", "The resistivity times λ is 17.2 × 10⁻¹⁶ Ω m² in the ab plane and 1900 along c, with a harmonic mean of 25.6. A product of over 999 isn't given as a value, since it is only rough, and the k-mesh's noise can make it far too low.", "The mean plasma frequency is 1.29 eV for the majority spin and 2.26 eV for the minority spin, which add in squares. In these sums the two spins have 0.02 and 0.38 states per eV and atom, with root-mean-square velocities of 6.80 and 2.80 × 10⁵ m/s. With one relaxation time, the current's spin polarisation is 51%, in favour of the minority spin.", "The remaining notes are on the crystal's structure and ground state.", "The magnetic order is undecided, since the lowest states are too close to rank with confidence.", "The ground state leaves out spin–orbit coupling, which is strong on Rh, and can change or remove the moments, and with them the order and any gap."]}, "run_times": {"this_property": ["r²SCAN single point with band energies, 5 runs (7 atoms, 1,152 k-points, spin-polarised): from 15 s (bands at 87 k-points) to 19 s (bands at 320 k-points) on 16 vCPUs (AMD EPYC), summing to 85 s.", "BoltzTraP2, band interpolation and Boltzmann transport, 3 runs (7 atoms, 8 bands): from 5 s (87 irreducible k-points) to 6 s (525 irreducible k-points) on 4 vCPUs (Intel Xeon), summing to 16 s.", "Together these used 24 vCPU-minutes."]}}